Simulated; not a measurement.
{"formula": "Cs2Ce(AsO4)2", "space_group": "I4_1/amd", "property": "band gap", "method": {"name": "HSE06, without phonons or spin–orbit coupling, but for the values that name the coupling", "program": "dft", "known_error": "In our three tests on gaps that end in an empty f level, HSE06 without spin–orbit coupling lay 0 to 1.1 eV above the measured optical gap."}, "notes": ["The change that spin–orbit coupling makes to the gap is from HSE06 made self-consistent with it.", "Coordinates of k are in the reciprocal axes of the conventional cell."], "structure": {"origin_choice": 2, "cell": {"a": 7.29, "c": 18.385}, "sites": [["Cs", "8c", 0, 0, 0], ["Ce", "4b", 0, 0.25, 0.375], ["As", "8e", 0, 0.25, 0.2008], ["O", "16h", 0, 0.0638, 0.6041], ["O", "16h", 0, 0.0719, 0.2594]], "relaxed_in": "r²SCAN", "starting_structure": "a guess, made by putting other elements into another crystal's structure, and relaxing or resizing it with learned potentials"}, "values": {"band_gap_eV": 3.05, "gap_type": "direct", "valence_top_at": "zone-boundary point k = (0.5, 0, 0.5)", "conduction_bottom_at": "zone-boundary point k = (0.5, 0, 0.5)", "least_direct_gap_eV": 3.05, "band_gap_with_spin_orbit_eV": 2.93, "least_direct_gap_with_spin_orbit_eV": 2.93}, "ground_state": {"method": "r²SCAN", "program": "dft", "energy_above_hull_meV_per_atom": 0, "band_gap_eV": 1.76, "magnetic_order": "none"}, "run_times": {"this_property": ["HSE06 single point with band energies, 2 runs (26 atoms): 2.1 min (9 k-points, bands at 4 k-points) and 5.4 min (32 k-points, bands at 2 k-points) on 16 vCPUs (Intel Xeon).", "r²SCAN+SOC single point with band energies (26 atoms, 16 k-points, with a search for the band edges over many further k-points): 32 s on 16 vCPUs (Intel Xeon).", "HSE06+SOC single point with band energies (26 atoms, 9 k-points, bands at 1 k-point): 5.9 min on 32 vCPUs (Intel Xeon).", "Together these used 5.3 vCPU-hours."]}}